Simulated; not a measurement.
{"formula": "Ag2BeSnSe4", "space_group": "I-42m", "property": "relaxed structure and formation energy", "method": {"name": "r²SCAN+rVV10", "program": "dft", "known_error": "On compounds with a large volume per atom in our tests, it missed measured formation enthalpies by 0.06 eV per atom and volumes by 1.7% on average. Its competing phases and elements may have used any of our builds. Put on one zero, their energies agreed within 0.13 meV per atom in nine of ten, but about one magnetic run in fifty ended in another state."}, "notes": ["A learned potential took the relaxation's first steps, and DFT finished it. No distortion of lower symmetry was looked for, except any that an order of spins or orbitals brings, so the crystal may be unstable against one.", "The values with spin–orbit coupling rest on a further run, with no atom moved. All the others leave it out.", "The hull is built from a list of measured and predicted phases of these elements, in the same method. Most of those were relaxed by a learned potential and then loosely by DFT, which in a few left the potential's cell as it was.", "In our tests the cohesive energies of 22 transition metals missed by 0.4 eV per atom on average, and a compound carries its elements' errors in proportion.", "The formation energy is relative to fcc Ag, hcp Be, grey Sn and trigonal Se.", "Our list of phases has no other structure of this formula, so none was compared.", "Its two gaps alone don't show whether spin–orbit coupling has inverted the bands.", "r²SCAN+rVV10 puts Cu's and Ag's filled d levels too high, so such a compound's gap is typically 0.6 to 1.1 eV too narrow, and can close."], "caution": "Some of these results are doubtful; see the notes after them.", "structure": {"cell": {"a": 5.52, "c": 12.643}, "sites": [["Ag", "4d", 0, 0.5, 0.25], ["Be", "2a", 0, 0, 0], ["Sn", "2b", 0, 0, 0.5], ["Se", "8i", 0.2254, 0.2254, 0.1116]], "relaxed_in": "r²SCAN+rVV10", "before_relaxation": {"source": "a calculated one, made by putting other elements into a structure from the Materials Project or the Crystallography Open Database and relaxing it with the learned potential PET-OMat", "space_group": "I-42m", "cell": {"a": 5.639, "c": 12.631}, "sites": [["Ag", "4d", 0, 0.5, 0.25], ["Be", "2a", 0, 0, 0], ["Sn", "2b", 0, 0, 0.5], ["Se", "8i", 0.2234, 0.2234, 0.1124]]}}, "values": {"formation_energy_eV_per_atom": -0.396, "energy_above_hull_meV_per_atom": 54, "cohesive_energy_eV_per_atom": 3.46, "band_gap_eV": 0.16, "gap_is_direct": true, "least_direct_gap_eV": 0.16, "density_g_per_cm3": 5.68, "volume_Å3_per_atom": 24.08, "magnetic_order": "none", "formation_energy_with_spin_orbit_eV_per_atom": -0.394, "band_gap_with_spin_orbit_eV": 0.1, "least_direct_gap_with_spin_orbit_eV": 0.1, "dimensions_of_bonding": 3, "is_polar": false, "nearest_neighbours_Å": {"Be–Se": 2.26, "Sn–Se": 2.57, "Ag–Se": 2.63}, "neighbours": {"Ag": "4 Se at 2.63 Å [AgSe₄ tetrahedron, angles 97 to 116°]", "Be": "4 Se at 2.26 Å [BeSe₄ tetrahedron, angles 103 to 113°]", "Sn": "4 Se at 2.57 Å [SnSe₄ tetrahedron]", "Se": "1 Be at 2.26 Å, 1 Sn at 2.57 Å and 2 Ag at 2.63 Å"}, "shortest_distances_of_other_pairs_Å": {"Ag–Ag": 3.9, "Be–Sn": 3.9}, "lowest_mixture_of_other_formulas": [{"formula": "Ag8SnSe6", "space_group": "Pmn2_1", "share_of_atoms": 0.469, "formation_energy_eV_per_atom": -0.191, "structure_is_from": "the Materials Project"}, {"formula": "SnSe2", "space_group": "P-3m1", "share_of_atoms": 0.281, "formation_energy_eV_per_atom": -0.443, "structure_is_from": "the Materials Project"}, {"formula": "BeSe", "space_group": "F-43m", "share_of_atoms": 0.25, "formation_energy_eV_per_atom": -0.943, "structure_is_from": "the Materials Project"}], "energy_above_that_mixture_meV_per_atom": 54}, "notes_on_the_results": {"notes": ["With a gap as narrow as this crystal's, r²SCAN+rVV10 can put the wrong valley lowest, as it does in Ge.", "Through its 4 Se, Ag shares corners with 4 Ag (Ag–Se–Ag 96°), 4 Be and 4 Sn. Through its 4 Se, Be shares corners with 8 Ag and 4 Sn. Through its 4 Se, Sn shares corners with 8 Ag and 4 Be.", "No moments survive from a start with parallel spins.", "The band gap is direct, at Γ."]}, "run_times": {"relaxation_and_ground_state": ["The learned potential PET-MAD, first guess at the structure, which DFT may not use (8 atoms): 15 s on 4 vCPUs (Intel Xeon).", "r²SCAN+rVV10 single point, 6 runs (8 atoms): from 4 s (75 k-points, light settings) to 25 s (256 k-points) on 4 vCPUs, summing to 76 s.", "r²SCAN+rVV10 relaxation (8 atoms, 200 k-points, 5 steps): 22 s on 4 vCPUs (Intel Xeon 6975P-C).", "r²SCAN+rVV10 single point with band energies, 3 runs (8 atoms, 147 k-points): from 11 s (bands at 3 k-points) to 35 s (bands at 70 k-points) on 4 vCPUs (Intel Xeon), summing to 58 s.", "r²SCAN+rVV10+SOC single point with band energies (8 atoms, 75 k-points, bands at 7 k-points): 19 s on 4 vCPUs (Intel Xeon 6975P-C).", "r²SCAN+rVV10+SOC single point with band energies (8 atoms, 75 k-points, with a search for the band edges over many further k-points): 3 s on one H100 GPU.", "Together these used 13 vCPU-minutes and 3 s of an H100."]}}